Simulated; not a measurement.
{"series": "On GaN(0001), with three Cl for every four top Ga atoms, HL hands one L to one Ga atom, and leaves with one of the surface's halogen atoms", "what_changes": "the ligand L", "about": "These values are gathered from the members' own records, and the series may have further members that aren't given here. A pair of members is compared in the methods that have both. The methods disagree on it if two put it in opposite orders, each by more than any stated margin, and it's otherwise too close to tell if one is within that margin. Signs are counted likewise. A percentage is null where the mean size is within the margin. Agreement between methods doesn't show that they're right.", "quantities": [{"quantity": "the barrier from the lowest earlier minimum on the surface to the saddle, in eV", "methods_and_checks": ["A model of a step in thermal atomic layer etching. Materials and reagents are varied systematically, so this pair needn't be a known or workable etch. A star marks what is bound to the surface. Each gas is the one written molecule, though some would condense or form dimers, as those of Al and Ga do strongly. Plane-wave PAW DFT on slabs in the DFT code, with no zero-point terms. A learned potential proposed the structures, r²SCAN+rVV10 converged them, and any other method is a single point on those. This sort missed our check against the temperatures at which chlorosilanes begin to exchange Cl for F on fluoride powders, which tests only an order. Over 14 cases, the path's highest point over the free reagent in r²SCAN+rVV10 put 16 of 22 like pairs (73%) in the measured order, where the mark was 75% and chance gives 50%. No other reagent or sort of surface was tested. Si(CH₃)₄, which doesn't react, lay above SiCl₄ on 5 of the 5 fluorides that have both values, where the mark was 5 of 6. No single step's measured barrier was found. RPBE has no dispersion term, so can put a state that dispersion binds, as it does a large adsorbed molecule, far too high. The methods' agreement is therefore also counted without it. A search with twice the effort and another seed led DFT to a highest saddle or a product over 0.1 eV lower in 8 of 28 repeated cases (by up to 1.19 eV), and to another sort of outcome in 3. On bare oxides alone, it found a lower one in 4 of 7. "], "members": [{"member": "HCOO", "note": "Cl* + HCOOH → HCOO* + HCl. H goes to a bridging Cl that isn't bonded to that Ga atom. The path starts after a move of one of the surface's Cl, whose barrier is unknown. Other bonds have also changed by the path's end. Its path ends far above the lowest product."}, {"member": "Me₂amd", "note": "Cl* + H(Me₂amd) → Me₂amd* + HCl. Me₂amd is N,N'-dimethylacetamidinate. H goes to a terminal Cl that isn't bonded to that Ga atom. The path starts after a move of one of the surface's Cl, whose barrier is unknown. In r²SCAN+rVV10 another proposed path, which wasn't followed, has a saddle 0.4 eV lower. Its path's highest saddle is another motion's."}, {"member": "acac", "note": "Cl* + Hacac → acac* + HCl. acac is acetylacetonate. H goes to a terminal Cl that isn't bonded to that Ga atom. The path starts after a move of one of the surface's Cl, whose barrier is unknown. Its own record lists a doubt.", "r²SCAN+rVV10": 0.84, "HSE06-D3(BJ)": 0.92, "rev-vdW-DF2": 1.24, "RPBE": 2.67, "ωB97M-V": 0.7}, {"member": "hfac", "note": "Cl* + Hhfac → hfac* + HCl. hfac is hexafluoroacetylacetonate. H goes to a bridging Cl that isn't bonded to that Ga atom. The path starts after a move of one of the surface's Cl, whose barrier is unknown. No path was converged up to one of its minima, so a higher saddle may lie there. Other bonds have also changed by the path's end. In r²SCAN+rVV10 another proposed path, which wasn't followed, has a saddle 0.5 eV lower. Its own record lists a doubt.", "r²SCAN+rVV10": 1.21, "HSE06-D3(BJ)": 1.39, "rev-vdW-DF2": 1.65, "RPBE": 3.15, "ωB97M-V": 1.09}], "agreement": {"margin": 0.03, "all methods but RPBE": {"on_each_member's_sign": {"agree": 2, "disagree": 0}, "on_each_pair's_order": {"agree": 1, "disagree": 0}}, "all methods": {"on_each_member's_sign": {"agree": 2, "disagree": 0}, "on_each_pair's_order": {"agree": 1, "disagree": 0}}, "HSE06-D3(BJ) against r²SCAN+rVV10": {"on_each_member's_sign": {"agree": 2, "disagree": 0}, "on_each_pair's_order": {"agree": 1, "disagree": 0}, "mean_difference": 0.13, "mean_absolute_difference_as_percent_of_the_mean_size": 12.7, "mean_absolute_difference_in_changes_between_members_as_percent_of_their_mean_size": 27.0}, "rev-vdW-DF2 against r²SCAN+rVV10": {"on_each_member's_sign": {"agree": 2, "disagree": 0}, "on_each_pair's_order": {"agree": 1, "disagree": 0}, "mean_difference": 0.42, "mean_absolute_difference_as_percent_of_the_mean_size": 41.0, "mean_absolute_difference_in_changes_between_members_as_percent_of_their_mean_size": 10.8}, "ωB97M-V against r²SCAN+rVV10": {"on_each_member's_sign": {"agree": 2, "disagree": 0}, "on_each_pair's_order": {"agree": 1, "disagree": 0}, "mean_difference": -0.13, "mean_absolute_difference_as_percent_of_the_mean_size": 12.7, "mean_absolute_difference_in_changes_between_members_as_percent_of_their_mean_size": 5.4}, "RPBE against r²SCAN+rVV10": {"on_each_member's_sign": {"agree": 2, "disagree": 0}, "on_each_pair's_order": {"agree": 1, "disagree": 0}, "mean_difference": 1.89, "mean_absolute_difference_as_percent_of_the_mean_size": 183.9, "mean_absolute_difference_in_changes_between_members_as_percent_of_their_mean_size": 29.7}}}, {"quantity": "the largest rise on the whole way from the reactants to the products, any desorption included, in eV", "methods_and_checks": ["A model of a step in thermal atomic layer etching. Materials and reagents are varied systematically, so this pair needn't be a known or workable etch. A star marks what is bound to the surface. Each gas is the one written molecule, though some would condense or form dimers, as those of Al and Ga do strongly. Plane-wave PAW DFT on slabs in the DFT code, with no zero-point terms. A learned potential proposed the structures, r²SCAN+rVV10 converged them, and any other method is a single point on those. This sort missed our check against the temperatures at which chlorosilanes begin to exchange Cl for F on fluoride powders, which tests only an order. Over 14 cases, the path's highest point over the free reagent in r²SCAN+rVV10 put 16 of 22 like pairs (73%) in the measured order, where the mark was 75% and chance gives 50%. No other reagent or sort of surface was tested. Si(CH₃)₄, which doesn't react, lay above SiCl₄ on 5 of the 5 fluorides that have both values, where the mark was 5 of 6. No single step's measured barrier was found. RPBE has no dispersion term, so can put a state that dispersion binds, as it does a large adsorbed molecule, far too high. The methods' agreement is therefore also counted without it. A search with twice the effort and another seed led DFT to a highest saddle or a product over 0.1 eV lower in 8 of 28 repeated cases (by up to 1.19 eV), and to another sort of outcome in 3. On bare oxides alone, it found a lower one in 4 of 7. "], "members": [{"member": "HCOO", "note": "Cl* + HCOOH → HCOO* + HCl. H goes to a bridging Cl that isn't bonded to that Ga atom. The path starts after a move of one of the surface's Cl, whose barrier is unknown. Other bonds have also changed by the path's end. Its path ends far above the lowest product."}, {"member": "Me₂amd", "note": "Cl* + H(Me₂amd) → Me₂amd* + HCl. Me₂amd is N,N'-dimethylacetamidinate. H goes to a terminal Cl that isn't bonded to that Ga atom. The path starts after a move of one of the surface's Cl, whose barrier is unknown. In r²SCAN+rVV10 another proposed path, which wasn't followed, has a saddle 0.4 eV lower. Its path's highest saddle is another motion's."}, {"member": "acac", "note": "Cl* + Hacac → acac* + HCl. acac is acetylacetonate. H goes to a terminal Cl that isn't bonded to that Ga atom. The path starts after a move of one of the surface's Cl, whose barrier is unknown. A rearrangement probably hides the desorption's cost, so it may be far too low. Its own record lists a doubt.", "r²SCAN+rVV10": 0.84, "HSE06-D3(BJ)": 0.92, "rev-vdW-DF2": 1.24, "RPBE": 2.89, "ωB97M-V": 0.7}, {"member": "hfac", "note": "Cl* + Hhfac → hfac* + HCl. hfac is hexafluoroacetylacetonate. H goes to a bridging Cl that isn't bonded to that Ga atom. The path starts after a move of one of the surface's Cl, whose barrier is unknown. No path was converged up to one of its minima, so a higher saddle may lie there. Other bonds have also changed by the path's end. In r²SCAN+rVV10 another proposed path, which wasn't followed, has a saddle 0.5 eV lower. A rearrangement probably hides the desorption's cost, so it may be far too low. Its own record lists a doubt.", "r²SCAN+rVV10": 1.21, "HSE06-D3(BJ)": 1.39, "rev-vdW-DF2": 1.65, "RPBE": 3.43, "ωB97M-V": 1.09}], "agreement": {"margin": 0.03, "all methods but RPBE": {"on_each_member's_sign": {"agree": 2, "disagree": 0}, "on_each_pair's_order": {"agree": 1, "disagree": 0}}, "all methods": {"on_each_member's_sign": {"agree": 2, "disagree": 0}, "on_each_pair's_order": {"agree": 1, "disagree": 0}}, "HSE06-D3(BJ) against r²SCAN+rVV10": {"on_each_member's_sign": {"agree": 2, "disagree": 0}, "on_each_pair's_order": {"agree": 1, "disagree": 0}, "mean_difference": 0.13, "mean_absolute_difference_as_percent_of_the_mean_size": 12.7, "mean_absolute_difference_in_changes_between_members_as_percent_of_their_mean_size": 27.0}, "rev-vdW-DF2 against r²SCAN+rVV10": {"on_each_member's_sign": {"agree": 2, "disagree": 0}, "on_each_pair's_order": {"agree": 1, "disagree": 0}, "mean_difference": 0.42, "mean_absolute_difference_as_percent_of_the_mean_size": 41.0, "mean_absolute_difference_in_changes_between_members_as_percent_of_their_mean_size": 10.8}, "ωB97M-V against r²SCAN+rVV10": {"on_each_member's_sign": {"agree": 2, "disagree": 0}, "on_each_pair's_order": {"agree": 1, "disagree": 0}, "mean_difference": -0.13, "mean_absolute_difference_as_percent_of_the_mean_size": 12.7, "mean_absolute_difference_in_changes_between_members_as_percent_of_their_mean_size": 5.4}, "RPBE against r²SCAN+rVV10": {"on_each_member's_sign": {"agree": 2, "disagree": 0}, "on_each_pair's_order": {"agree": 1, "disagree": 0}, "mean_difference": 2.14, "mean_absolute_difference_as_percent_of_the_mean_size": 208.3, "mean_absolute_difference_in_changes_between_members_as_percent_of_their_mean_size": 45.9}}}, {"quantity": "the saddle's energy from the gas, in eV", "methods_and_checks": ["A model of a step in thermal atomic layer etching. Materials and reagents are varied systematically, so this pair needn't be a known or workable etch. A star marks what is bound to the surface. Each gas is the one written molecule, though some would condense or form dimers, as those of Al and Ga do strongly. Plane-wave PAW DFT on slabs in the DFT code, with no zero-point terms. A learned potential proposed the structures, r²SCAN+rVV10 converged them, and any other method is a single point on those. This sort missed our check against the temperatures at which chlorosilanes begin to exchange Cl for F on fluoride powders, which tests only an order. Over 14 cases, the path's highest point over the free reagent in r²SCAN+rVV10 put 16 of 22 like pairs (73%) in the measured order, where the mark was 75% and chance gives 50%. No other reagent or sort of surface was tested. Si(CH₃)₄, which doesn't react, lay above SiCl₄ on 5 of the 5 fluorides that have both values, where the mark was 5 of 6. No single step's measured barrier was found. RPBE has no dispersion term, so can put a state that dispersion binds, as it does a large adsorbed molecule, far too high. The methods' agreement is therefore also counted without it. A search with twice the effort and another seed led DFT to a highest saddle or a product over 0.1 eV lower in 8 of 28 repeated cases (by up to 1.19 eV), and to another sort of outcome in 3. On bare oxides alone, it found a lower one in 4 of 7. "], "members": [{"member": "HCOO", "note": "Cl* + HCOOH → HCOO* + HCl. H goes to a bridging Cl that isn't bonded to that Ga atom. The path starts after a move of one of the surface's Cl, whose barrier is unknown. Other bonds have also changed by the path's end. Its path ends far above the lowest product."}, {"member": "Me₂amd", "note": "Cl* + H(Me₂amd) → Me₂amd* + HCl. Me₂amd is N,N'-dimethylacetamidinate. H goes to a terminal Cl that isn't bonded to that Ga atom. The path starts after a move of one of the surface's Cl, whose barrier is unknown. In r²SCAN+rVV10 another proposed path, which wasn't followed, has a saddle 0.4 eV lower. Its path's highest saddle is another motion's."}, {"member": "acac", "note": "Cl* + Hacac → acac* + HCl. acac is acetylacetonate. H goes to a terminal Cl that isn't bonded to that Ga atom. The path starts after a move of one of the surface's Cl, whose barrier is unknown. Its own record lists a doubt.", "r²SCAN+rVV10": 0.39, "HSE06-D3(BJ)": 0.44, "rev-vdW-DF2": 0.83, "RPBE": 2.89, "ωB97M-V": 0.2}, {"member": "hfac", "note": "Cl* + Hhfac → hfac* + HCl. hfac is hexafluoroacetylacetonate. H goes to a bridging Cl that isn't bonded to that Ga atom. The path starts after a move of one of the surface's Cl, whose barrier is unknown. No path was converged up to one of its minima, so a higher saddle may lie there. Other bonds have also changed by the path's end. In r²SCAN+rVV10 another proposed path, which wasn't followed, has a saddle 0.5 eV lower. Its own record lists a doubt.", "r²SCAN+rVV10": 0.72, "HSE06-D3(BJ)": 0.95, "rev-vdW-DF2": 1.24, "RPBE": 3.43, "ωB97M-V": 0.57}], "agreement": {"margin": 0.03, "all methods but RPBE": {"on_each_member's_sign": {"agree": 2, "disagree": 0}, "on_each_pair's_order": {"agree": 1, "disagree": 0}}, "all methods": {"on_each_member's_sign": {"agree": 2, "disagree": 0}, "on_each_pair's_order": {"agree": 1, "disagree": 0}}, "HSE06-D3(BJ) against r²SCAN+rVV10": {"on_each_member's_sign": {"agree": 2, "disagree": 0}, "on_each_pair's_order": {"agree": 1, "disagree": 0}, "mean_difference": 0.14, "mean_absolute_difference_as_percent_of_the_mean_size": 25.2, "mean_absolute_difference_in_changes_between_members_as_percent_of_their_mean_size": 54.5}, "rev-vdW-DF2 against r²SCAN+rVV10": {"on_each_member's_sign": {"agree": 2, "disagree": 0}, "on_each_pair's_order": {"agree": 1, "disagree": 0}, "mean_difference": 0.48, "mean_absolute_difference_as_percent_of_the_mean_size": 86.5, "mean_absolute_difference_in_changes_between_members_as_percent_of_their_mean_size": 24.2}, "ωB97M-V against r²SCAN+rVV10": {"on_each_member's_sign": {"agree": 2, "disagree": 0}, "on_each_pair's_order": {"agree": 1, "disagree": 0}, "mean_difference": -0.17, "mean_absolute_difference_as_percent_of_the_mean_size": 30.6, "mean_absolute_difference_in_changes_between_members_as_percent_of_their_mean_size": 12.1}, "RPBE against r²SCAN+rVV10": {"on_each_member's_sign": {"agree": 2, "disagree": 0}, "on_each_pair's_order": {"agree": 1, "disagree": 0}, "mean_difference": 2.6, "mean_absolute_difference_as_percent_of_the_mean_size": 469.4, "mean_absolute_difference_in_changes_between_members_as_percent_of_their_mean_size": 63.6}}}, {"quantity": "the adsorption energy, in eV", "methods_and_checks": ["A model of a step in thermal atomic layer etching. Materials and reagents are varied systematically, so this pair needn't be a known or workable etch. A star marks what is bound to the surface. Each gas is the one written molecule, though some would condense or form dimers, as those of Al and Ga do strongly. Plane-wave PAW DFT on slabs in the DFT code, with no zero-point terms. A learned potential proposed the structures, r²SCAN+rVV10 converged them, and any other method is a single point on those. This sort missed our check against the temperatures at which chlorosilanes begin to exchange Cl for F on fluoride powders, which tests only an order. Over 14 cases, the path's highest point over the free reagent in r²SCAN+rVV10 put 16 of 22 like pairs (73%) in the measured order, where the mark was 75% and chance gives 50%. No other reagent or sort of surface was tested. Si(CH₃)₄, which doesn't react, lay above SiCl₄ on 5 of the 5 fluorides that have both values, where the mark was 5 of 6. No single step's measured barrier was found. RPBE has no dispersion term, so can put a state that dispersion binds, as it does a large adsorbed molecule, far too high. The methods' agreement is therefore also counted without it. A search with twice the effort and another seed led DFT to a highest saddle or a product over 0.1 eV lower in 8 of 28 repeated cases (by up to 1.19 eV), and to another sort of outcome in 3. On bare oxides alone, it found a lower one in 4 of 7. "], "members": [{"member": "HCOO", "note": "Cl* + HCOOH → HCOO* + HCl. Its own record lists a doubt.", "r²SCAN+rVV10": -0.8, "HSE06-D3(BJ)": -0.76, "rev-vdW-DF2": -0.45, "RPBE": 0.46, "ωB97M-V": -0.87}, {"member": "Me₂amd", "note": "Cl* + H(Me₂amd) → Me₂amd* + HCl. Me₂amd is N,N'-dimethylacetamidinate. Its own record lists a doubt.", "r²SCAN+rVV10": -0.46, "HSE06-D3(BJ)": -0.5, "rev-vdW-DF2": -0.42, "RPBE": 0.22}, {"member": "acac", "note": "Cl* + Hacac → acac* + HCl. acac is acetylacetonate. Its own record lists a doubt.", "r²SCAN+rVV10": -0.45, "HSE06-D3(BJ)": -0.47, "rev-vdW-DF2": -0.4, "RPBE": 0.23, "ωB97M-V": -0.5}, {"member": "hfac", "note": "Cl* + Hhfac → hfac* + HCl. hfac is hexafluoroacetylacetonate. Its own record lists a doubt.", "r²SCAN+rVV10": -0.5, "HSE06-D3(BJ)": -0.44, "rev-vdW-DF2": -0.4, "RPBE": 0.28, "ωB97M-V": -0.52}], "agreement": {"margin": 0.03, "all methods but RPBE": {"on_each_member's_sign": {"agree": 4, "disagree": 0}, "on_each_pair's_order": {"agree": 2, "disagree": 1, "too_close_to_tell": 3}}, "all methods": {"on_each_member's_sign": {"agree": 0, "disagree": 4}, "on_each_pair's_order": {"agree": 0, "disagree": 5, "too_close_to_tell": 1}}, "HSE06-D3(BJ) against r²SCAN+rVV10": {"on_each_member's_sign": {"agree": 4, "disagree": 0}, "on_each_pair's_order": {"agree": 3, "disagree": 1, "too_close_to_tell": 2}, "mean_difference": 0.01, "mean_absolute_difference_as_percent_of_the_mean_size": 7.2, "mean_absolute_difference_in_changes_between_members_as_percent_of_their_mean_size": 33.0}, "rev-vdW-DF2 against r²SCAN+rVV10": {"on_each_member's_sign": {"agree": 4, "disagree": 0}, "on_each_pair's_order": {"agree": 2, "disagree": 0, "too_close_to_tell": 4}, "mean_difference": 0.135, "mean_absolute_difference_as_percent_of_the_mean_size": 24.4, "mean_absolute_difference_in_changes_between_members_as_percent_of_their_mean_size": 89.9}, "ωB97M-V against r²SCAN+rVV10": {"on_each_member's_sign": {"agree": 3, "disagree": 0}, "on_each_pair's_order": {"agree": 2, "disagree": 0, "too_close_to_tell": 1}, "mean_difference": -0.0467, "mean_absolute_difference_as_percent_of_the_mean_size": 8.0, "mean_absolute_difference_in_changes_between_members_as_percent_of_their_mean_size": 14.3}, "RPBE against r²SCAN+rVV10": {"on_each_member's_sign": {"agree": 0, "disagree": 4}, "on_each_pair's_order": {"agree": 0, "disagree": 5, "too_close_to_tell": 1}, "mean_difference": 0.85, "mean_absolute_difference_as_percent_of_the_mean_size": 153.8, "mean_absolute_difference_in_changes_between_members_as_percent_of_their_mean_size": 168.8}}}, {"quantity": "the reaction energy, in eV", "methods_and_checks": ["A model of a step in thermal atomic layer etching. Materials and reagents are varied systematically, so this pair needn't be a known or workable etch. A star marks what is bound to the surface. Each gas is the one written molecule, though some would condense or form dimers, as those of Al and Ga do strongly. Plane-wave PAW DFT on slabs in the DFT code, with no zero-point terms. A learned potential proposed the structures, r²SCAN+rVV10 converged them, and any other method is a single point on those. This sort missed our check against the temperatures at which chlorosilanes begin to exchange Cl for F on fluoride powders, which tests only an order. Over 14 cases, the path's highest point over the free reagent in r²SCAN+rVV10 put 16 of 22 like pairs (73%) in the measured order, where the mark was 75% and chance gives 50%. No other reagent or sort of surface was tested. Si(CH₃)₄, which doesn't react, lay above SiCl₄ on 5 of the 5 fluorides that have both values, where the mark was 5 of 6. No single step's measured barrier was found. RPBE has no dispersion term, so can put a state that dispersion binds, as it does a large adsorbed molecule, far too high. The methods' agreement is therefore also counted without it. A search with twice the effort and another seed led DFT to a highest saddle or a product over 0.1 eV lower in 8 of 28 repeated cases (by up to 1.19 eV), and to another sort of outcome in 3. On bare oxides alone, it found a lower one in 4 of 7. "], "members": [{"member": "HCOO", "note": "Cl* + HCOOH → HCOO* + HCl. The surface after is in the lowest form that was found with the ligand on that atom, and not the path's own. In that form, 1 of the surface's own Cl has gone to a new site, and that state's energy includes this, on which the methods can differ much. Its own record lists a doubt.", "r²SCAN+rVV10": -0.67, "rev-vdW-DF2": -0.44, "RPBE": -0.08, "HSE06-D3(BJ)": -0.52, "ωB97M-V": -0.71}, {"member": "Me₂amd", "note": "Cl* + H(Me₂amd) → Me₂amd* + HCl. Me₂amd is N,N'-dimethylacetamidinate. The surface after is in the lowest form that was found with the ligand on that atom, and not the path's own. In that form, 2 of the surface's own Cl have gone to new sites, and that state's energy includes this, on which the methods can differ much. Its own record lists a doubt.", "r²SCAN+rVV10": 0.21, "rev-vdW-DF2": 0.42, "RPBE": 1.87, "HSE06-D3(BJ)": 0.15, "ωB97M-V": -0.03}, {"member": "acac", "note": "Cl* + Hacac → acac* + HCl. acac is acetylacetonate. Its own record lists a doubt.", "r²SCAN+rVV10": -0.11, "HSE06-D3(BJ)": -0.01, "rev-vdW-DF2": 0.15, "RPBE": 1.49, "ωB97M-V": -0.3}, {"member": "hfac", "note": "Cl* + Hhfac → hfac* + HCl. hfac is hexafluoroacetylacetonate. The surface after is in the lowest form that was found with the ligand on that atom, and not the path's own. In that form, 1 of the surface's own Cl has gone to a new site, and that state's energy includes this, on which the methods can differ much. Its own record lists a doubt.", "r²SCAN+rVV10": 0.23, "rev-vdW-DF2": 0.64, "RPBE": 1.93, "HSE06-D3(BJ)": 0.47, "ωB97M-V": 0.11}], "agreement": {"margin": 0.03, "all methods but RPBE": {"on_each_member's_sign": {"agree": 2, "disagree": 1, "too_close_to_tell": 1}, "on_each_pair's_order": {"agree": 5, "disagree": 0, "too_close_to_tell": 1}}, "all methods": {"on_each_member's_sign": {"agree": 2, "disagree": 1, "too_close_to_tell": 1}, "on_each_pair's_order": {"agree": 5, "disagree": 0, "too_close_to_tell": 1}}, "rev-vdW-DF2 against r²SCAN+rVV10": {"on_each_member's_sign": {"agree": 3, "disagree": 1}, "on_each_pair's_order": {"agree": 5, "disagree": 0, "too_close_to_tell": 1}, "mean_difference": 0.278, "mean_absolute_difference_as_percent_of_the_mean_size": 91.0, "mean_absolute_difference_in_changes_between_members_as_percent_of_their_mean_size": 20.9}, "HSE06-D3(BJ) against r²SCAN+rVV10": {"on_each_member's_sign": {"agree": 3, "disagree": 0, "too_close_to_tell": 1}, "on_each_pair's_order": {"agree": 5, "disagree": 0, "too_close_to_tell": 1}, "mean_difference": 0.107, "mean_absolute_difference_as_percent_of_the_mean_size": 45.1, "mean_absolute_difference_in_changes_between_members_as_percent_of_their_mean_size": 31.5}, "ωB97M-V against r²SCAN+rVV10": {"on_each_member's_sign": {"agree": 3, "disagree": 0, "too_close_to_tell": 1}, "on_each_pair's_order": {"agree": 5, "disagree": 0, "too_close_to_tell": 1}, "mean_difference": -0.147, "mean_absolute_difference_as_percent_of_the_mean_size": 48.4, "mean_absolute_difference_in_changes_between_members_as_percent_of_their_mean_size": 22.2}, "RPBE against r²SCAN+rVV10": {"on_each_member's_sign": {"agree": 3, "disagree": 1}, "on_each_pair's_order": {"agree": 5, "disagree": 0, "too_close_to_tell": 1}, "mean_difference": 1.39, "mean_absolute_difference_as_percent_of_the_mean_size": 454.9, "mean_absolute_difference_in_changes_between_members_as_percent_of_their_mean_size": 112.3}}}]}